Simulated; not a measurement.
{"material": "amorphous Ge₁₂Sb₁₁Te₇₂Se₅", "family": "selector and phase-change alloys", "design": {"base": "Te", "second": "Se", "second_percent": 5, "third": "Sb", "third_percent": 11, "fourth": "Ge", "fourth_percent": 12}, "nominal_atomic_percent": {"Ge": 12.0, "Sb": 11.0, "Se": 5.0, "Te": 72.0}, "method": "One cell of this glass, which learned potentials quenched from the melt and DFT then relaxed. One cell's values scatter about the glass's. The melts were cooled under a load, which was chosen to bring six trial glasses near their measured densities. So fast a quench leaves more disorder than a real glass has, and the composition may really crystallise or unmix. VASP then calculated the cells in r²SCAN+rVV10 at one k-point, without spin. A cell counts as relaxed if no force is over 0.15 eV/Å. A learned potential proposes how the ions follow a strain or a field, and directions in which it slides are pinned. That can leave one cell's modulus a fifth too high. The moduli are Voigt's averages, an upper bound. Neighbours are counted within 0.4 Å of the sum of their covalent radii but not across four-membered rings, and their means are over the atoms. The mean bond length averages each kind of bond's median. The formation energy is from the elements' crystals and molecules, whose runs had their own cutoff and k-meshes, with no correction. The electrons' responses are plain r²SCAN's. The spectrum is of independent electrons on a finer mesh, with the empty bands raised by HSE06's shift. Tauc's line is fitted where α is 100,000 to 400,000 per cm. The index is at 1550 nm, from that spectrum alone. The index leaves out the defects' absorption, below the Tauc gap or under 0.25 eV in r²SCAN. A nearly gapless cell's index can be a fifth from the others'.", "check_against_measurements": {"summary": "Against measurements on chalcogenide films and glasses, this method's mean error, and its root-mean-square error in a change, were: density 3% low and 4% (32 cases, and 1 with no value); Young's modulus 14% low and 20% (32 cases); index 7% high and 11% (18 cases); dielectric constant κ 4% high and 24% (8 cases, and 2 with no value); Tauc gap 22% low and 29% (27 cases). Over amorphous materials of all sorts, they were 1% high and 2% for 50 bond lengths, and 1% high and 13% for 53 coordination numbers. Between like materials the Tauc gap did no better than predicting no change. There were too few cases to judge dielectric constant κ. No formation energy or thermal conductivity was compared.", "properties": {"density": {"bar": "met", "least_change_taken_as_resolved": "10%"}, "Young's modulus": {"bar": "missed, with an error in a change of 20%, against a bar of 13% and 44% for predicting no change", "least_change_taken_as_resolved": "22%"}, "refractive index": {"bar": "missed, with an error in a change of 11%, against a bar of 3.5% and 22% for predicting no change", "least_change_taken_as_resolved": "13%"}, "mean bond length": {"bar": "missed, with an error in a change of 2.7% among films, against a bar of 2% and 22% for predicting no change", "least_change_taken_as_resolved": "4%"}, "mean coordination number": {"bar": "missed, with an error in a change of 13% (15% among films), against a bar of 10% and 69% for predicting no change", "least_change_taken_as_resolved": "17%"}}, "failed": {"Tauc gap, between like materials": "an error in a change of 29%, against a bar of 9% and 24% for predicting no change"}}, "atoms_in_the_cell": {"Ge": 12, "Sb": 12, "Se": 5, "Te": 73}, "density_g_per_cm3": 5.674, "youngs_modulus_gpa": 21.552, "mean_coordination": 2.49, "mean_bond_length_angstrom": 2.763, "formation_energy_ev_per_atom": 0.042, "bulk_modulus_gpa": 17.716, "shear_modulus_gpa": 8.307, "failures": [], "structure_from_the_learned_potential": {"cubic_cell_side_angstrom": 15.185, "positions_angstrom": {"Ge": [[9.335, 3.882, 9.13], [0.96, 5.256, 2.435], [4.469, 10.04, 3.148], [11.959, 3.717, 14.732], [10.625, 10.134, 12.013], [5.058, 9.5, 7.707], [5.062, 4.413, 13.84], [4.663, 8.734, 11.909], [4.25, 13.365, 13.576], [1.761, 4.135, 13.78], [3.275, 1.001, 6.047], [8.567, 7.014, 6.886]], "Sb": [[6.865, 0.794, 6.995], [14.595, 1.599, 8.06], [3.589, 13.745, 2.948], [9.977, 12.726, 14.566], [7.758, 8.109, 3.468], [12.972, 10.164, 7.233], [11.731, 6.802, 2.15], [11.463, 7.156, 10.023], [10.943, 0.931, 7.447], [3.772, 2.888, 2.148], [1.753, 10.485, 5.479], [4.099, 12.496, 9.898]], "Se": [[8.616, 6.3, 9.187], [13.065, 5.742, 0.072], [8.705, 11.288, 12.8], [13.194, 0.581, 6.148], [3.86, 8.928, 5.192]], "Te": [[1.201, 2.529, 5.544], [10.656, 7.621, 12.681], [6.029, 10.31, 10.331], [5.468, 12.863, 7.307], [14.693, 7.882, 7.762], [6.244, 3.764, 0.911], [10.518, 9.925, 9.428], [13.227, 14.725, 15.079], [13.019, 2.511, 3.245], [8.209, 0.163, 9.498], [1.214, 0.051, 11.741], [4.063, 15.094, 0.348], [0.333, 7.887, 5.039], [11.614, 14.427, 2.284], [8.396, 10.917, 2.236], [5.362, 11.283, 14.682], [1.101, 7.624, 1.254], [1.19, 4.323, 9.328], [0.845, 3.156, 0.864], [13.738, 2.144, 13.546], [13.955, 12.157, 5.255], [10.512, 8.9, 0.595], [0.984, 14.994, 3.086], [9.219, 13.709, 4.306], [10.773, 2.786, 1.662], [6.675, 2.647, 10.573], [3.204, 6.235, 14.316], [1.888, 12.588, 12.593], [2.398, 4.772, 6.813], [13.659, 4.311, 8.204], [8.327, 12.687, 8.392], [5.412, 8.169, 1.701], [8.799, 6.7, 1.094], [14.001, 8.567, 10.68], [5.21, 1.356, 4.336], [14.013, 4.992, 4.051], [14.028, 8.698, 2.592], [15.049, 8.061, 13.169], [6.23, 11.891, 3.76], [7.375, 5.568, 5.088], [12.725, 11.911, 2.725], [4.025, 1.415, 8.556], [0.789, 14.461, 0.355], [6.647, 7.911, 13.391], [11.159, 7.157, 6.397], [2.705, 13.574, 6.062], [9.148, 1.257, 5.044], [3.108, 9.884, 13.724], [11.648, 4.148, 10.856], [4.672, 6.826, 8.342], [8.097, 1.126, 14.292], [2.026, 10.402, 8.354], [10.804, 8.984, 4.364], [6.726, 5.455, 12.105], [10.284, 15.128, 13.063], [13.872, 10.206, 14.693], [5.588, 14.354, 11.607], [10.901, 3.769, 6.862], [3.155, 7.045, 10.612], [7.57, 13.845, 0.469], [14.85, 4.495, 12.281], [3.334, 5.287, 3.535], [11.948, 13.078, 9.674], [7.601, 9.428, 6.563], [1.929, 14.651, 9.081], [12.704, 11.68, 12.612], [14.695, 11.946, 8.669], [6.471, 3.503, 7.889], [9.933, 4.056, 13.121], [2.318, 11.245, 2.243], [10.632, 12.9, 6.695], [3.59, 2.546, 12.772], [12.523, 0.637, 10.062]]}}, "structure_relaxed_by_dft": {"cubic_cell_side_angstrom": 15.218, "positions_angstrom": {"Ge": [[9.343, 3.947, 9.391], [1.062, 5.229, 2.35], [4.46, 10.075, 3.117], [12.115, 3.586, 14.813], [10.417, 10.122, 12.103], [4.96, 9.532, 7.647], [5.181, 4.356, 13.826], [4.677, 8.788, 11.887], [4.11, 13.505, 13.464], [1.859, 4.056, 13.783], [3.388, 0.98, 6.052], [8.47, 7.01, 6.921]], "Sb": [[7.077, 1.029, 7.148], [14.718, 1.812, 8.15], [3.638, 13.805, 2.657], [9.781, 12.583, 14.799], [7.542, 8.035, 3.348], [12.647, 10.352, 7.047], [11.956, 6.682, 2.108], [11.369, 7.435, 9.907], [11.168, 0.694, 7.717], [3.94, 2.796, 2.191], [1.728, 10.372, 5.468], [4.019, 12.424, 9.806]], "Se": [[8.743, 6.43, 9.284], [13.169, 5.71, 0.005], [8.488, 11.119, 13.052], [13.386, 0.525, 6.33], [3.92, 8.871, 5.136]], "Te": [[1.257, 2.485, 5.589], [10.732, 7.596, 12.653], [6.035, 10.306, 10.234], [5.354, 12.886, 7.256], [14.497, 8.187, 7.9], [6.373, 3.658, 0.861], [10.033, 9.948, 9.524], [13.12, 14.744, 15.181], [13.054, 2.443, 3.328], [8.385, 0.314, 9.629], [1.127, 0.041, 11.612], [3.94, 0.091, 0.139], [0.236, 7.782, 5.153], [11.535, 14.264, 2.383], [8.49, 10.66, 2.452], [5.282, 11.45, 14.583], [1.147, 7.58, 1.098], [1.192, 4.553, 9.25], [0.976, 3.083, 0.869], [13.924, 2.078, 13.608], [14.137, 12.226, 5.511], [10.636, 8.808, 0.657], [1.096, 15.07, 3.041], [8.824, 14.046, 4.273], [10.841, 2.706, 1.684], [6.819, 2.582, 10.923], [3.328, 6.168, 14.307], [1.763, 12.63, 12.536], [2.515, 4.791, 6.77], [13.748, 4.517, 8.099], [8.494, 12.862, 8.458], [5.348, 8.239, 1.563], [8.864, 6.664, 1.136], [13.891, 9.31, 10.627], [5.401, 1.481, 4.435], [14.145, 4.93, 3.984], [14.265, 8.66, 2.644], [15.023, 8.248, 12.935], [6.295, 11.834, 3.748], [6.889, 5.433, 5.599], [12.719, 11.827, 2.913], [4.048, 1.327, 8.566], [0.422, 13.887, 0.605], [6.594, 7.918, 13.415], [10.901, 6.722, 5.926], [2.871, 13.52, 5.952], [9.342, 1.499, 5.247], [3.066, 9.935, 13.666], [11.924, 4.206, 10.812], [4.677, 6.877, 8.298], [8.235, 1.06, 14.285], [2.087, 10.207, 8.267], [11.376, 9.207, 4.733], [6.889, 5.433, 12.171], [10.349, 14.834, 13.134], [13.789, 10.196, 14.695], [5.418, 14.423, 11.411], [10.842, 3.624, 7.089], [3.149, 7.123, 10.579], [7.411, 13.945, 0.459], [14.904, 4.458, 12.351], [3.41, 5.241, 3.528], [12.358, 13.523, 9.662], [7.649, 9.455, 6.651], [1.854, 14.621, 8.982], [12.552, 11.685, 12.708], [14.731, 12.379, 8.702], [6.693, 3.711, 8.133], [10.192, 3.83, 13.08], [2.321, 11.265, 2.16], [10.255, 12.835, 6.327], [3.707, 2.533, 12.625], [12.555, 1.172, 10.295]]}}, "run_times": ["melt and quench on a learned NEP in LAMMPS, and an anneal on PET-MAD-S 1.6, 6 runs (97 to 102 atoms): 1,021 to 1,073 s each on 4 vCPUs (AMD EPYC).", "r²SCAN+rVV10 relaxation in VASP, 6 runs (97 to 102 atoms): 1,397 to 2,239 s each on 16 vCPUs (AMD EPYC, Intel Xeon).", "a step, with no result, 4 runs: 72 to 144 s each on 16 vCPUs (AMD EPYC, Intel Xeon).", "r²SCAN+rVV10 elastic constants in VASP, 6 runs (97 to 102 atoms): 937 to 1,621 s each on 16 vCPUs (AMD EPYC, Intel Xeon).", "HSE06 levels in VASP, 4 runs (97 to 102 atoms): 175 to 255 s each on 16 vCPUs (AMD EPYC, Intel Xeon).", "r²SCAN optical spectrum in VASP, 4 runs (97 to 102 atoms): 521 to 841 s each on 16 vCPUs (AMD EPYC)."]}